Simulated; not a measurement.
{"formula": "Ca2ZrPt4Ge3", "space_group": "P-4m2", "property": "relaxed structure and formation energy", "method": {"name": "r²SCAN", "program": "our DFT code", "known_error": "On alloys and other crystals with few anions or none in our tests, it missed measured formation enthalpies by 0.05 eV per atom and volumes by 1.5% on average. Its competing phases and elements may have used any of our builds. Put on one zero, their energies agreed within 0.13 meV per atom in nine of ten, but about one magnetic run in fifty ended in another state."}, "notes": ["A learned potential took the relaxation's first steps, and DFT finished it. No distortion of lower symmetry was looked for, except any that an order of spins or orbitals brings, so the crystal may be unstable against one.", "The values with spin–orbit coupling rest on a further run, with no atom moved. All the others leave it out. In our tests on six compounds, our DFT code and VASP differed by 0.01 eV per atom on average in the coupling's effect on the formation energy.", "The hull is built from a list of measured and predicted phases of these elements, in the same method. Most of those were relaxed by a learned potential and then loosely by DFT, which in a few left the potential's cell as it was.", "In our tests the cohesive energies of 22 transition metals missed by 0.4 eV per atom on average, and a compound carries its elements' errors in proportion.", "The states at the Fermi level are averaged over about 0.1 eV.", "A label such as Pt1 counts that element's sites, in the structure's order.", "Our list of phases has no other structure of this formula, so none was compared."], "structure": {"cell": {"a": 4.129, "c": 11.288}, "sites": [["Ca", "2g", 0, 0.5, 0.2671], ["Zr", "1a", 0, 0, 0], ["Pt", "1c", 0.5, 0.5, 0.5], ["Pt", "1d", 0, 0, 0.5], ["Pt", "2g", 0, 0.5, 0.849], ["Ge", "1b", 0.5, 0.5, 0], ["Ge", "2g", 0, 0.5, 0.6324]], "relaxed_in": "r²SCAN", "before_relaxation": {"source": "a calculated one from the Alexandria database", "space_group": "P-4m2", "cell": {"a": 4.162, "c": 11.38}, "sites": [["Ca", "2g", 0, 0.5, 0.2665], ["Zr", "1a", 0, 0, 0], ["Pt", "1c", 0.5, 0.5, 0.5], ["Pt", "1d", 0, 0, 0.5], ["Pt", "2g", 0, 0.5, 0.8485], ["Ge", "1b", 0.5, 0.5, 0], ["Ge", "2g", 0, 0.5, 0.6318]]}}, "values": {"formation_energy_eV_per_atom": -0.922, "energy_above_hull_meV_per_atom": 83, "cohesive_energy_eV_per_atom": 5.34, "band_gap_eV": 0.0, "states_at_fermi_level_per_eV_per_atom": 0.52, "unenhanced_sommerfeld_coefficient_mJ_per_K2_per_mol_of_atoms": 1.22, "density_g_per_cm3": 10.09, "volume_Å3_per_atom": 19.24, "magnetic_order": "none", "formation_energy_with_spin_orbit_eV_per_atom": -0.905, "band_gap_with_spin_orbit_eV": 0.0, "states_at_fermi_level_with_spin_orbit_per_eV_per_atom": 0.52, "dimensions_of_bonding": 3, "is_polar": false, "nearest_neighbours_Å": {"Pt–Ge": 2.45, "Zr–Pt": 2.68, "Ca–Ge": 3.13}, "neighbours": {"Ca": "6 Ge (4 at 3.13 and 2 at 3.65 Å), 8 Pt (4 at 3.20 and 4 at 3.34 Å) and 2 Zr at 3.65 Å [1 more Ge at 4.12 Å]", "Zr": "4 Pt at 2.68 Å, 4 Ge at 2.92 Å and 4 Ca at 3.65 Å", "Pt1 and Pt2": "4 Ge at 2.55 Å, 4 Pt at 2.92 Å and 4 Ca at 3.34 Å", "Pt3": "3 Ge (1 at 2.45 and 2 at 2.68 Å), 2 Zr at 2.68 Å and 4 Ca at 3.20 Å", "Ge1": "4 Pt at 2.68 Å, 4 Zr at 2.92 Å and 4 Ca at 3.65 Å", "Ge2": "5 Pt (1 at 2.45 and 4 at 2.55 Å) and 4 Ca at 3.13 Å"}, "lowest_mixture_of_other_formulas": [{"formula": "Ca4Pt7Ge6", "space_group": "Im-3m", "share_of_atoms": 0.378, "formation_energy_eV_per_atom": -0.893, "structure_is_by_analogy": true}, {"formula": "Ca4Pt4Ge3", "space_group": "C2/c", "share_of_atoms": 0.306, "formation_energy_eV_per_atom": -1.022, "structure_is_by_analogy": true}, {"formula": "ZrPtGe", "space_group": "F-43m", "share_of_atoms": 0.25, "formation_energy_eV_per_atom": -1.122, "structure_is_by_analogy": true}, {"formula": "ZrPt3", "space_group": "P6_3/mmc", "share_of_atoms": 0.067, "formation_energy_eV_per_atom": -1.119, "structure_is_from": "the Materials Project"}], "energy_above_that_mixture_meV_per_atom": 83}, "notes_on_the_results": {"notes": ["The formation energy is relative to fcc Ca, ω-Zr (lower in r²SCAN than its usual form), fcc Pt and diamond Ge.", "The ZrPtGe in the mixture lies 58 meV per atom below a measured form, which is in space group Pnma (COD 8103046).", "No lower state came from starting with parallel or opposed spins."]}, "run_times": {"relaxation_and_ground_state": ["The learned potential PET-MAD, first guess at the structure, which DFT may not use (10 atoms): 12 s on 4 vCPUs (Intel Xeon).", "Our DFT code, r²SCAN single point, 9 runs (10 atoms): from 22 s (196 k-points, light settings) to 57 s (196 k-points, spin-polarised, light settings) on 4 vCPUs (Intel Xeon), summing to 5.8 min.", "Our DFT code, r²SCAN single point, 3 runs (20 atoms, spin-polarised, light settings): from 22 s (128 k-points) to 51 s (98 k-points) on 16 vCPUs, summing to 1.9 min.", "Our DFT code, r²SCAN relaxation (10 atoms, 196 k-points, 7 steps): 60 s on 4 vCPUs (Intel Xeon).", "Our DFT code, r²SCAN single point with band energies (10 atoms, 256 k-points, bands at 121 k-points): 32 s on 16 vCPUs (Intel Xeon).", "Our DFT code, r²SCAN single point with density of states (10 atoms, 147 k-points, 1,176-point k-mesh for the density of states): 16 s on 16 vCPUs (Intel Xeon).", "Our DFT code, r²SCAN+SOC single point with density of states (10 atoms, 147 k-points, 1,176-point k-mesh for the density of states): 47 s on 16 vCPUs (Intel Xeon).", "Together these used 84 vCPU-minutes."]}}